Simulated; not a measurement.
{"formula": "Nb2FeGa3", "space_group": "P6_3/mmc", "property": "relaxed structure and formation energy", "method": {"name": "r²SCAN", "program": "dft", "known_error": "On magnetic metals in our tests, it missed measured formation enthalpies by 0.08 eV per atom and volumes by 2% on average. Its competing phases and elements may have used any of our builds. Put on one zero, their energies agreed within 0.13 meV per atom in nine of ten, but about one magnetic run in fifty ended in another state."}, "notes": ["A learned potential took the relaxation's first steps, and DFT finished it. No distortion of lower symmetry was looked for, except any that an order of spins or orbitals brings, so the crystal may be unstable against one.", "The hull is built from a list of measured and predicted phases of these elements, in the same method. Most of those were relaxed by a learned potential and then loosely by DFT, which in a few left the potential's cell as it was.", "In our tests the cohesive energies of 22 transition metals missed by 0.4 eV per atom on average, and a compound carries its elements' errors in proportion.", "The states at the Fermi level are averaged over about 0.1 eV.", "The formation energy is relative to bcc Nb, ferromagnetic bcc Fe and α-Ga.", "Our list of phases has no other structure of this formula, so none was compared.", "r²SCAN puts the magnetic metals Cr, Fe and Co too low in energy beside many of their compounds, so one that has been made can seem unstable, most of all where that element is among its competing phases. In our tests, the formation energies of CoSb, Co₂P, Zr₂Co, HfCo₂, FeGe, FeSi and Cr₃Si lay about 0.1 to 0.2 eV per atom above measured ones, but those of Pt's alloys with Cr or Fe (CrPt₃, FePt, FePt₃ and Fe₃Pt) lay about as far below.", "r²SCAN can give a metal moments that are too large, or that the real one lacks, and can choose the wrong order."], "structure": {"cell": {"a": 5.056, "c": 8.025}, "sites": [["Nb", "4f", "1/3", "2/3", 0.0662], ["Fe", "2a", 0, 0, 0], ["Ga", "6h", 0.8312, 0.6624, 0.25]], "relaxed_in": "r²SCAN", "before_relaxation": {"source": "a calculated one from the Alexandria database", "space_group": "P6_3/mmc", "cell": {"a": 5.093, "c": 7.981}, "sites": [["Nb", "4f", "1/3", "2/3", 0.066], ["Fe", "2a", 0, 0, 0], ["Ga", "6h", 0.8317, 0.6634, 0.25]]}}, "values": {"formation_energy_eV_per_atom": -0.342, "energy_above_hull_meV_per_atom": 0, "cohesive_energy_eV_per_atom": 4.68, "band_gap_eV": 0.0, "states_at_fermi_level_per_eV_per_atom": 0.25, "unenhanced_sommerfeld_coefficient_mJ_per_K2_per_mol_of_atoms": 0.6, "density_g_per_cm3": 8.43, "volume_Å3_per_atom": 14.8, "magnetic_order": "antiferromagnetic", "kind_of_order_is_decided_in_this_method": true, "net_moment_μB_per_formula_unit": 0.0, "dimensions_of_bonding": 3, "is_polar": false, "nearest_neighbours_Å": {"Fe–Ga": 2.49, "Nb–Ga": 2.92}, "neighbours": {"Nb": "9 Ga (3 at 2.92 and 6 at 2.93 Å), 4 Nb (1 at 2.95 and 3 at 3.11 Å) and 3 Fe at 2.97 Å", "Fe": "6 Ga at 2.49 Å and 6 Nb at 2.97 Å [icosahedron]", "Ga": "2 Fe at 2.49 Å, 4 Ga (2 at 2.49 and 2 at 2.56 Å) and 6 Nb (2 at 2.92 and 4 at 2.93 Å) [icosahedron]"}, "lowest_mixture_of_other_formulas": [{"formula": "NbGa2", "space_group": "Pnma", "share_of_atoms": 0.5, "formation_energy_eV_per_atom": -0.378, "structure_is_by_analogy": true}, {"formula": "Nb3Ga2", "space_group": "P4/mbm", "share_of_atoms": 0.278, "formation_energy_eV_per_atom": -0.449, "structure_is_from": "the Materials Project"}, {"formula": "Fe3Ga", "space_group": "Pm-3m", "share_of_atoms": 0.222, "formation_energy_eV_per_atom": -0.126, "structure_is_from": "the Materials Project"}], "energy_above_that_mixture_meV_per_atom": -1}, "notes_on_the_results": {"notes": ["It has no gap, as the valence and conduction bands overlap, by at least 0.54 eV."]}, "run_times": {"relaxation_and_ground_state": ["The learned potential PET-OMat, first guess at the structure, which DFT may not use (12 atoms): 12 s on 4 vCPUs (Intel Xeon).", "r²SCAN single point, 11 runs (12 atoms): from 11 s (245 k-points, light settings) to 27 s (288 k-points, spin-polarised, light settings) on 4 vCPUs (Intel Xeon), summing to 3.8 min.", "r²SCAN single point, 9 runs (spin-polarised): from 13 s (24 atoms, 120 k-points, light settings) to 49 s (24 atoms, 147 k-points, light settings) on 16 vCPUs, summing to 4.1 min.", "r²SCAN relaxation, 2 runs (12 atoms, 320 k-points, spin-polarised): 11 s (6 steps) and 35 s (5 steps) on 16 vCPUs.", "r²SCAN single point with band energies, 3 runs (12 atoms, 600 k-points, spin-polarised): from 10 s (bands at 33 k-points) to 40 s (bands at 173 k-points) on 16 vCPUs, summing to 86 s.", "Together these used 1.9 vCPU-hours."]}}